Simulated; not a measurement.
{"formula": "TlSrInF6", "space_group": "Imma", "property": "refractive index and optical absorption", "method": {"name": "r²SCAN by independent particles, moved to HSE06's gap, without excitons, local fields, phonons or spin–orbit coupling", "program": "dft", "known_error": "In our tests on 54 crystals with direct gaps over 1.2 eV, it missed the refractive index measured below the gap by 3% on average, while Abbe numbers were about a quarter too high, and absorption near the edge was often only half the measured."}, "notes": ["If p, d or f levels of Tl form a band edge, spin–orbit coupling mixes them, which can brighten a weak or forbidden transition, though not one that parity forbids, and can shrink the spread between polarisations.", "The onsets rest on HSE06's gap, which is too narrow in such halides, and leave out excitons, which lower a real edge and so take back part of that error. In our tests on five, that gap lay from 1.5 eV under the measured edge of absorption to 0.3 above it.", "In our tests on five halides of Tl or Pb, HSE06's gap with the coupling was 0.4 to 1.0 eV narrower than the measured one.", "Coordinates of k are in the reciprocal axes of the conventional cell.", "The remaining notes are on the crystal's structure and ground state.", "Without spin–orbit coupling, the gap in r²SCAN of a halide of Tl or Pb is typically about 10% too narrow."], "caution": "Some of these results are doubtful; see the notes after them.", "structure": {"cell": {"a": 7.853, "b": 7.752, "c": 10.626}, "sites": [["Tl", "4e", 0, 0.25, 0.6404], ["Sr", "4c", 0.25, 0.25, 0.25], ["In", "4a", 0, 0, 0], ["F", "4e", 0, 0.25, 0.0827], ["F", "4e", 0, 0.25, 0.376], ["F", "16j", 0.1852, 0.0342, 0.867]], "relaxed_in": "r²SCAN", "starting_structure": "a calculated one from the Alexandria database"}, "values": {"refractive_index_at_long_wavelengths": 1.57, "electronic_permittivity": 2.45, "refractive_index_at_589_nm": 1.58, "refractive_index_at_589_nm_by_polarisation": {"along a": 1.59, "along b": 1.57, "along c": 1.59}, "birefringence_at_long_wavelengths": 0.023, "birefringence_at_589_nm": 0.024, "abbe_number": 46, "onset_of_direct_absorption_at_1_per_μm_eV": 5.98, "onset_above_band_gap_eV": 0.07, "onset_of_direct_absorption_at_10_per_μm_eV": 6.13, "direct_absorption_at_589_nm_per_μm": 0, "efficiency_of_an_ideal_solar_cell_0.5_μm_thick_by_direct_absorption_percent": 0.0}, "ground_state": {"method": "r²SCAN", "program": "dft", "energy_above_hull_meV_per_atom": 83, "magnetic_order": "none"}, "notes_on_the_results": {"notes": ["Every transition is moved up by 0.86 eV, which makes the least direct gap 5.96 eV, as in HSE06. The band gap in HSE06 is 5.91 eV, and without phonons nothing is absorbed between the two.", "The transition across r²SCAN's least direct gap, at a point near k = (0.47, 0, 0), is weak: its Kane energy 2|p|²/m is 0.29 eV, as a mean over polarisations (0.00 along a, 0.00 along b and 0.87 along c). The first transition at that point whose mean Kane energy is 1 eV or more lies 0.23 eV higher.", "Some polarisation reaches 1 per μm at 5.96 eV, and at 6.18 eV all of them do, a spread of 0.22 eV. By axis, it is first reached at 6.05 eV along a, 6.18 eV along b and 5.96 eV along c.", "Up to 13 eV, the mean ε₂, smoothed by 0.1 eV, has 5 peaks, of which the lowest in energy and the most prominent are 1.2 at 6.4 eV, 2.8 at 7.8 eV, 3.0 at 8.6 eV and 1.5 at 11.5 eV.", "Spin–orbit coupling, which is left out, narrows the least direct gap by 0.09 eV, and may move the onsets by as much."]}, "run_times": {"this_property": ["HSE06 single point with band energies (18 atoms, 16 k-points, bands at 6 k-points): 35 s on 16 vCPUs (Intel Xeon).", "r²SCAN single point with independent-particle optics (18 atoms, 4×4×4 k-mesh, 153 bands, k·p interpolation between the k-points): 1.9 min on 4 vCPUs (Intel Xeon).", "r²SCAN single point with independent-particle optics (18 atoms, 4×4×4 k-mesh, 1 k-point for the optics, 49 empty bands): 36 s on 4 vCPUs (Intel Xeon).", "Together these used 19 vCPU-minutes."]}}